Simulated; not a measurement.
{"formula": "Cu4SiP8", "space_group": "I4_1/a", "property": "point defect", "of": {"defect": "Cu vacancy"}, "method": {"name": "r²SCAN supercell at one k-point, searched from several starting structures in PBEsol, corrected for its size, and set against HSE06's band edges", "program": "VASP 6.6.1, with our DFT code for the band edges and the permittivity, and pydefect 0.10.1 for the correction", "known_error": "This sort of defect wasn't checked systematically, but donors' levels deeper than 0.1 eV were 0.4 eV from measured ones on average, and anion vacancies' 0.6 eV; formation energies were 0.5 eV off for Schottky and Frenkel pairs, nearly all in halides, and a like calculation of neutral oxygen vacancies was 0.8 eV off."}, "notes": ["Charges from +3 to −1 were calculated, in a supercell of 78 atoms whose images lie 12.1 Å apart. There, at one mean-value k-point, away from Γ, VASP relaxed eight defect structures with PBEsol, and then, with r²SCAN, the best at each charge that the defect held. A relaxation stops, often at its first step in the second functional, once it is predicted to gain under 4 meV more in the first or 8 meV in the second, and that gain is counted. One that runs out of steps may have up to 50 meV left. The size correction (after Kumagai and Oba) uses a static permittivity of 15.1 to 15.5 by axis.", "The remaining notes are on the crystal's structure and ground state.", "The gap in r²SCAN is typically 20 to 30% too narrow, by our tests."], "caution": "Some of these results are doubtful; see the notes after them.", "values": {"host_band_gap_eV": 1.92, "stable_charges": [0, -1], "further_charges_may_be_stable": true, "transition_levels": [{"charges": "0/-1", "above_valence_band_eV": null, "below_conduction_band_eV": null}], "formation_energy_with_fermi_level_at_valence_band_top_eV": {"0": null, "-1": 1.5}, "formation_energy_with_fermi_level_in_mid_gap_eV": 0.54, "growth_for_these_energies": {"favours_the_defect": "most", "chemical_potentials_from_elements_at_0_K_eV": {"Cu": -0.08}, "in_equilibrium_with": ["the phases into which the crystal would decompose, in its place", "solid Cu₂P from Alexandria", "solid CuP₂ from the Materials Project"]}}, "structure": {"origin_choice": 2, "cell": {"a": 12.182, "c": 5.7}, "sites": [["Cu", "16f", 0.0121, 0.0481, 0.6893], ["Si", "4a", 0, 0.25, 0.125], ["P", "16f", 0.0886, 0.1356, 0.3715], ["P", "16f", 0.1536, 0.4776, 0.1041]], "relaxed_in": "r²SCAN", "starting_structure": "a calculated one from the Materials Project"}, "ground_state": {"method": "r²SCAN", "program": "our DFT code", "energy_above_hull_meV_per_atom": 8, "magnetic_order": "none"}, "notes_on_the_results": {"notes": ["Aligned by the mean electrostatic potential, HSE06's valence-band top lies 0.41 eV below r²SCAN's, and its conduction-band bottom 0.08 eV above r²SCAN's, whose gap is 1.43 eV with the supercell's settings. Unless it is said below, a deep level stays put while those edges move, so its depth changes by that edge's shift.", "The level (0/−1) isn't settled: at a charge of 0, no state was found that holds its hole, but with a calculated band mass of 2.8 free-electron masses that would be bound too tightly for a hydrogen-like model. It isn't known whether the defect can turn positive.", "At a charge of −1, its 4 nearest P (at first 2.26 to 2.58 Å away) move about 0.05 Å outwards, and its nearest Cu (at first 2.47 Å away) moves about 0.2 Å inwards.", "These energies put the crystal 8 meV per atom above its competing phases of other formulas, which is within the functional's error, so it is taken as level with them, which narrows the chemical potentials' range or fixes them.", "These further numbers aren't settled. With a calculated band mass of 2.8 free-electron masses, a hydrogen-like model would bind the hole at a charge of 0 by roughly 0.16 eV, though it doesn't hold for so tight an orbit.", "These numbers aren't settled, and are only for information. With the Fermi level at the valence-band top, the formation energy came out at 1.34 eV or less at a charge of 0. A bound isn't a run's energy, but that of the next charge with a weakly bound carrier added.", "With the Fermi level less than 0.43 eV below the conduction-band bottom its energy is below zero, so it would form until it had pushed the Fermi level back."]}, "run_times": {"this_property": ["Our DFT code, r²SCAN single point (26 atoms, 24 k-points): 16 s on 4 vCPUs (AMD EPYC).", "Our DFT code, HSE06 single point with band energies (26 atoms, 45 k-points, bands at 4 k-points): 5.0 min on 16 vCPUs (AMD EPYC).", "Our DFT code, r²SCAN single point with band energies (26 atoms, 45 k-points, bands at 4 k-points): 15 s on 4 vCPUs (AMD EPYC).", "Our DFT code, r²SCAN DFPT Γ-point phonons, permittivity and Born charges with their ground state (26 atoms, 45 k-points, further k-points of its own for the field's response): 1.7 min on 16 vCPUs (AMD EPYC).", "pydefect, finite-size charge corrections, 7 runs: 2 s each on 4 vCPUs (AMD EPYC), summing to 14 s.", "Its runs, timed or not, include those on the perfect crystal, and any on an element, but not those behind its hull of competing phases."]}}